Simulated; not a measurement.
{"property": "formation energy and charge levels of a defect in a 2D semiconductor or insulator", "host": "monolayer WSe₂ (2H) under 4% biaxial tension", "formula": "WSe2", "defect": "W on a site of Se", "symbol": "W_Se", "series": ["Atoms on a site of Se, in monolayer WSe₂ under 4% biaxial tension, with what is put in changing", "W_Se in monolayer WSe₂, with the biaxial strain changing"], "method": "Plane-wave PAW DFT in our DFT code, on a free-standing monolayer that repeats only in its plane, with no symmetry and no vibrations. r²SCAN+rVV10 made 94 rough relaxations in a cell of 48 sites at one k-point, from different sites, remade bonds, random moves and net spins, and from the lowest neutral shapes among 120 relaxations in the learned potential PET-MAD and in another. r²SCAN+rVV10 relaxed the lowest few at each charge in the main cell of 108 sites at Γ, and HSE06, which has no dispersion here, relaxed the lowest few of those, and each charge's shape at the next. r²SCAN+rVV10 also tried HSE06's lowest. rev-vdW-DF2 relaxed only r²SCAN+rVV10's lowest, or failing that HSE06's. Each of these three functionals has its own lattice, which is strained and held. Forces were brought under 0.025 eV/Å. The charges from −2 to +2 were tried. The screened hybrid is a single point on HSE06's structure. It is r²SCAN with a share of exact exchange that follows the sheet's calculated screening, from 6% at short range to 100% at long range. Spin–orbit coupling is only in the values that name it, which are single points with any moment along the normal. Each listed charge's lowest state in the main cell was tested by our DFT code's search for lower electronic states. A charged cell is corrected to a lone defect by our own form of the dielectric-slab correction (after Komsa and others, Phys. Rev. X 4, 031044), with r²SCAN+rVV10's static polarisabilities and the far atoms' potentials.", "lab_check_and_known_error": "This kind missed its lab check for levels, sites and ionisation energies, and passed it for the type of doping. The levels were measured by tunnelling in Mo and W dichalcogenides on substrates, while these sheets are free, and are themselves uncertain by 0.1 to 0.35 eV. With spin–orbit shifts added, HSE06's one-electron levels missed 21 measured depths by 0.30 eV on average (14% of the gap, against a mark of 10%), mostly by being shallower, and ordered 87% of clearly different pairs rightly. Its charge transition levels missed 12 by 0.29 eV (15%), the screened hybrid's by 0.27 (14%), and both ordered only 55% rightly. HSE06 had the measured type of doping in 24 of 26 cases, and the site, shape or spin in 10 of 14, some of them measured on thicker crystals, and two hosts' ionisation energies missed by 3% on average. Before doubtful measurements were set aside those were 25 of 29, 10 of 15 and, for three hosts, 6%. No formation energy was checked against a measurement. In r²SCAN+rVV10, and mostly in Mo and W dichalcogenides, a cell about twice as large moved formation energies and levels by 0.02 eV on average (under 1% of the mean energy or gap), though a shallow carrier's can move by 0.2. In that functional VASP repeated 49 formation energies to 0.02 eV on average (0.7% of their mean size), and 99 levels to under 0.01 eV (0.3% of the gap). In 59 cases from across this kind, a search with three times the starts found an HSE06 state that was over 0.1 eV lower (4% of a typical gap) at 10 of 195 charges, by up to 0.85 eV, though at none in a Mo or W dichalcogenide.", "definitions": "A defect counts as named while its guests stay near their sites and no other atom leaves its own by most of a bond. Other defects of the same atoms, such as swaps, weren't searched in full. Charge transition levels are thermodynamic, between the lowest shapes and spins found at each charge, and include the weakly screened energy of charging a sheet in vacuum. Of the band gaps, only the screened hybrid's and G₀W₀'s have that energy too, so a level just beyond another method's edge (a negative depth) can be inside a free sheet's gap. The screened hybrid's depths can be a few tenths of an eV too large, as its gap is mostly wider than G₀W₀'s and lacks spin–orbit coupling. A substrate or a dielectric would narrow the gap, and make donors and acceptors shallower. A carrier spreads over the cell if its mean weight on the outer half of the atoms is over 60% of that on all. A charge that is only such a carrier isn't counted, and a method that doesn't hold a charge has no value for its levels. A defect that is positive at mid-gap acts as a donor, and one that is negative as an acceptor, while a neutral one may still be a deep trap. There two charges are given where a level lies within 0.1 eV, and a neutral defect's spread carrier counts as given up. The screening length is 2π times the in-plane polarisability. One-electron levels are Kohn–Sham eigenvalues above that method's valence band, aligned by the far atoms with no charge correction. They're among the ten bands on either side of the last filled one, less those that spread over the cell. Without spin or spin–orbit coupling each holds two electrons. HSE06's solid reservoirs have r²SCAN+rVV10's cells, which are scaled to its own minimum unless they hold layers, chains or molecules. In a limit that is rich in one of the host's elements, the monolayer sets the other's, and no further compound is considered. A method in which the monolayer is unstable against its elements has no such limits. Heights count from the bent sheet, and nearest atoms are in Å from the defect's middle, with z along the normal. Moments are Hirshfeld's. A small v is a vacancy.", "notes": ["In HSE06 the level to the charge -2 lies well inside the conduction band, and isn't listed.", "In HSE06 the charge -1 is stable over less than 0.15 eV, which is within the method's error."], "host_values": {"lattice_constants_Å": {"HSE06": [3.419], "r²SCAN+rVV10": [3.431], "rev-vdW-DF2": [3.437]}, "bonds_in_HSE06_Å": {"W–Se": [2.55]}, "band_gap_eV": {"HSE06": 1.49, "screened hybrid": 1.95, "r²SCAN+rVV10": 1.12, "rev-vdW-DF2": 1.09, "r²SCAN+rVV10 with spin–orbit coupling": 0.96}, "valence_band_from_the_vacuum_eV": {"HSE06": -5.59, "screened hybrid": -5.85, "r²SCAN+rVV10": -5.4, "rev-vdW-DF2": -5.42, "r²SCAN+rVV10 with spin–orbit coupling": -5.26}, "static_screening_length_in_r²SCAN+rVV10_Å": 47.7, "formation_energy_eV_per_formula_unit": {"HSE06": -1.8, "r²SCAN+rVV10": -1.48, "rev-vdW-DF2": -1.35}}, "formation_energy_when_neutral_eV": {"from bcc W and solid Se (P3_121)": {"HSE06": 6.01, "r²SCAN+rVV10": 6.02, "rev-vdW-DF2": 5.71}, "W-rich": {"HSE06": 5.1, "r²SCAN+rVV10": 5.28, "rev-vdW-DF2": 5.03}, "Se-rich": {"HSE06": 7.81, "r²SCAN+rVV10": 7.5, "rev-vdW-DF2": 7.06}}, "charge_with_the_Fermi_level_at_mid_gap": {"HSE06": "0", "screened hybrid": "0", "r²SCAN+rVV10": "0", "rev-vdW-DF2": "0"}, "charges_stable_within_the_gap": {"HSE06": [1, 0, -1], "screened hybrid": [1, 0, -1]}, "charge_transition_levels": [{"transition": "(+2/+1)", "from_the_vacuum_eV": {"HSE06": -6.04, "screened hybrid": -6.07, "r²SCAN+rVV10": -6.04, "rev-vdW-DF2": -5.88, "r²SCAN+rVV10 with spin–orbit coupling": -6.04}, "above_the_valence_band_eV": {"HSE06": -0.45, "screened hybrid": -0.22, "r²SCAN+rVV10": -0.64, "rev-vdW-DF2": -0.45, "r²SCAN+rVV10 with spin–orbit coupling": -0.78}, "below_the_conduction_band_eV": {"HSE06": 1.94, "screened hybrid": 2.18, "r²SCAN+rVV10": 1.76, "rev-vdW-DF2": 1.55, "r²SCAN+rVV10 with spin–orbit coupling": 1.74}}, {"transition": "(+1/0)", "from_the_vacuum_eV": {"HSE06": -5.3, "screened hybrid": -5.21, "r²SCAN+rVV10": -5.22, "rev-vdW-DF2": -5.29, "r²SCAN+rVV10 with spin–orbit coupling": -5.21}, "above_the_valence_band_eV": {"HSE06": 0.29, "screened hybrid": 0.63, "r²SCAN+rVV10": 0.18, "rev-vdW-DF2": 0.13, "r²SCAN+rVV10 with spin–orbit coupling": 0.05}, "below_the_conduction_band_eV": {"HSE06": 1.2, "screened hybrid": 1.32, "r²SCAN+rVV10": 0.93, "rev-vdW-DF2": 0.96, "r²SCAN+rVV10 with spin–orbit coupling": 0.92}}, {"transition": "(0/-1)", "from_the_vacuum_eV": {"HSE06": -4.14, "screened hybrid": -4.21, "r²SCAN+rVV10": -4.21, "rev-vdW-DF2": -4.27, "r²SCAN+rVV10 with spin–orbit coupling": -4.21}, "above_the_valence_band_eV": {"HSE06": 1.45, "screened hybrid": 1.64, "r²SCAN+rVV10": 1.19, "rev-vdW-DF2": 1.15, "r²SCAN+rVV10 with spin–orbit coupling": 1.05}, "below_the_conduction_band_eV": {"HSE06": 0.03, "screened hybrid": 0.31, "r²SCAN+rVV10": -0.08, "rev-vdW-DF2": -0.06, "r²SCAN+rVV10 with spin–orbit coupling": -0.09}}], "agreement_of_the_methods": "HSE06, r²SCAN+rVV10 and rev-vdW-DF2 agree on the sign of the formation energy from the elements, and span 0.31 eV, or 5% of the largest. HSE06, screened hybrid, r²SCAN+rVV10 and rev-vdW-DF2 agree on its charge at mid-gap. From the vacuum, the 4 functionals' (+2/+1) levels span 0.19 eV, or 13% of HSE06's gap. From the vacuum, the 4 functionals' (+1/0) levels span 0.09 eV, or 6% of HSE06's gap. From the vacuum, the 4 functionals' (0/-1) levels span 0.13 eV, or 9% of HSE06's gap.", "states": [{"charge": 2, "method": "HSE06", "net_spin_μB": 0, "structure": "One W lies 0.08 Å inwards from a site of Se, with 3 W at 2.49 Å and 1 Se at 3.28 Å.", "Bader_charges_e": ["W +0.29"], "one_electron_levels_in_the_gap_eV": {"HSE06": ["1.03: empty, 71% on W, 29% on Se", "1.06 (×2): empty, 76% on W, 24% on Se", "1.40: empty, 80% on W, 20% on Se"], "r²SCAN+rVV10 with spin–orbit coupling": ["0.50 (×4): empty", "0.63 (×2): empty", "0.87 (×2): empty"]}, "charge_correction_eV": 2.81, "nearest_atoms": ["W 0.00 0.00 1.48", "W 0.00 -1.94 -0.08", "W 1.68 0.97 -0.08", "W -1.68 0.97 -0.08", "Se 0.00 0.00 -1.80", "Se 3.39 -0.03 1.57", "Se 1.68 2.95 1.57", "Se -1.68 2.95 1.57", "Se 1.72 -2.93 1.57", "Se -3.40 -0.03 1.57", "Se -1.72 -2.93 1.57"], "next_states_found": [{"higher_by_eV": {"HSE06": 0.08}, "net_spin_μB": 0, "structure": "One W lies 0.45 Å inwards from a site of Se, with 3 W at 2.51 Å and 1 Se at 2.62 Å."}]}, {"charge": 1, "method": "HSE06", "net_spin_μB": 1, "structure": "One W lies 0.25 Å inwards from a site of Se, with 3 W at 2.53 Å and 1 Se at 2.94 Å.", "largest_moments_μB": ["W 1.02", "Se 0.09", "W -0.08", "W -0.08", "W -0.08"], "Bader_charges_e": ["W +0.33"], "one_electron_levels_in_the_gap_eV": {"HSE06": ["0.16: up, filled, 73% on W, 27% on Se", "1.25 (×2): up, empty, 82% on W, 18% on Se", "1.44 (×2): up, empty, 76% on W, 24% on Se"], "r²SCAN+rVV10 with spin–orbit coupling": ["0.13: filled", "0.71: empty", "0.77: empty", "0.90 (×2): empty", "0.95: empty"]}, "charge_correction_eV": 0.7, "nearest_atoms": ["W 0.00 0.00 1.34", "W 1.82 1.05 -0.07", "W 0.00 -2.10 -0.07", "W -1.82 1.05 -0.07", "Se 0.00 0.00 -1.60", "Se -1.72 2.97 1.60", "Se 1.71 -2.97 1.60", "Se 3.43 0.00 1.60", "Se -3.43 0.00 1.60", "Se -1.72 -2.97 1.60", "Se 1.71 2.97 1.60"], "next_states_found": [{"higher_by_eV": {"HSE06": 0.1}, "net_spin_μB": 1, "structure": "One W lies 0.53 Å inwards and 0.62 Å sideways from a site of Se, with 4 W at 2.47 (×2), 2.72 and 3.48 Å and 3 Se at 2.57 and 2.87 (×2) Å."}]}, {"charge": 0, "method": "HSE06", "net_spin_μB": 0, "structure": "One W lies 0.56 Å inwards and 0.79 Å sideways from a site of Se, with 4 W at 2.45 (×2), 2.82 and 3.31 Å and 3 Se at 2.57 and 2.75 (×2) Å.", "Bader_charges_e": ["W +0.45"], "one_electron_levels_in_the_gap_eV": {"HSE06": ["0.20: filled, 75% on W, 25% on Se"], "r²SCAN+rVV10 with spin–orbit coupling": ["0.13 (×2): filled", "0.72 (×2): empty", "0.95 (×2): empty"]}, "nearest_atoms": ["W 0.00 0.00 1.03", "W 2.30 1.33 0.07", "W 0.88 -1.93 -0.20", "W -1.23 1.73 -0.20", "Se 0.57 0.33 -1.46", "Se -0.94 -2.51 1.62", "Se -2.65 0.45 1.62", "W -2.73 -1.57 0.01", "Se 4.00 0.30 1.62", "Se 2.26 3.32 1.63", "Se -1.11 3.50 1.56", "Se 2.47 -2.71 1.56", "Se -1.07 -2.64 -1.67", "Se -2.83 0.39 -1.68"], "next_states_found": [{"higher_by_eV": {"HSE06": 0.3}, "net_spin_μB": 2, "structure": "One W lies 0.33 Å inwards and 0.57 Å sideways from a site of Se, with 4 W at 2.49 (×2), 2.74 and 3.57 Å and 3 Se at 2.87 and 2.91 (×2) Å."}, {"higher_by_eV": {"HSE06": 0.42}, "net_spin_μB": 2, "structure": "One W lies 0.14 Å inwards and 0.06 Å sideways from a site of Se, with 3 W at 2.57 Å and 3 Se at 3.07 and 3.37 (×2) Å."}]}, {"charge": -1, "method": "HSE06", "net_spin_μB": 1, "structure": "One W lies 0.43 Å inwards and 0.77 Å sideways from a site of Se, with 4 W at 2.45 (×2), 2.83 and 3.36 Å and 3 Se at 2.76 (×2) and 2.80 Å.", "largest_moments_μB": ["W 0.88", "Se 0.07", "W -0.07", "W -0.07"], "Bader_charges_e": ["W +0.35"], "one_electron_levels_in_the_gap_eV": {"HSE06": ["0.12: up, filled, 64% on W, 36% on Se", "0.44: up, filled, 75% on W, 25% on Se", "0.71: up, filled, 69% on W, 31% on Se", "0.13: down, filled, 64% on W, 36% on Se", "0.45: down, filled, 75% on W, 25% on Se"], "r²SCAN+rVV10 with spin–orbit coupling": ["0.04: filled", "0.33 (×2): filled", "0.58: filled"]}, "charge_correction_eV": 0.67, "nearest_atoms": ["W 0.00 0.00 1.16", "W 2.25 1.30 0.04", "W 0.86 -1.88 -0.16", "W -1.21 1.67 -0.17", "Se -0.96 -2.55 1.64", "Se -2.69 0.45 1.64", "Se 0.56 0.33 -1.56", "Se 3.97 0.29 1.61", "Se 2.24 3.29 1.62", "W -2.75 -1.58 0.04", "Se -1.11 3.48 1.57", "Se 2.46 -2.70 1.57"], "next_states_found": [{"higher_by_eV": {"HSE06": 0.36}, "net_spin_μB": 3, "structure": "One W lies 0.34 Å inwards and 0.56 Å sideways from a site of Se, with 4 W at 2.50 (×2), 2.72 and 3.59 Å and 3 Se at 2.85 and 2.90 (×2) Å."}]}], "lowest_neutral_shapes_of_the_search": [{"method": "r²SCAN+rVV10, roughly, in the small cell", "above_the_lowest_eV": 0.0, "net_spin_μB": 0, "structure": "One W lies 0.54 Å inwards and 0.78 Å sideways from a site of Se, with 4 W at 2.45 (×2), 2.81 and 3.35 Å and 3 Se at 2.60 and 2.77 (×2) Å."}, {"method": "r²SCAN+rVV10, roughly, in the small cell", "above_the_lowest_eV": 0.2, "net_spin_μB": 2, "structure": "One W lies 0.33 Å inwards and 0.55 Å sideways from a site of Se, with 4 W at 2.49 (×2), 2.73 and 3.61 Å and 3 Se at 2.88 and 2.95 (×2) Å."}, {"method": "r²SCAN+rVV10, roughly, in the small cell", "above_the_lowest_eV": 0.24, "net_spin_μB": 2, "structure": "One W lies 0.18 Å inwards and 0.05 Å sideways from a site of Se, with 3 W at 2.54 and 2.56 (×2) Å and 2 Se at 3.02 and 3.38 Å."}, {"method": "r²SCAN+rVV10, roughly, in the small cell", "above_the_lowest_eV": 1.48, "net_spin_μB": 0, "structure": "One W lies 0.80 Å along the normal and 1.13 Å sideways from a site of W, with 5 Se at 2.43, 2.50, 2.73, 2.75 and 2.91 Å and 4 W at 2.46, 2.67, 2.84 and 3.44 Å. From it, that site's other neighbours are 1 Se at 4.47 Å. One W lies 0.94 Å along the normal and 1.12 Å sideways from a site of W, with 4 W at 2.46, 2.66, 2.92 and 3.60 Å and 4 Se at 2.53, 2.62, 2.74 and 2.79 Å. A site of Se is empty, and around it W–W is 3.09 Å, against 3.43 Å in the perfect sheet. Those two sites are 2.56 Å apart. The sheet bends by 0.2 Å across the cell."}], "run_times": ["r²SCAN+rVV10 single point in our DFT code (48 atoms): 34 s on 4 vCPUs (Intel Xeon).", "r²SCAN+rVV10 rough relaxations of the search, up to eight in turn, in our DFT code, 21 runs (48 atoms): 40 to 2,857 s each on 4 vCPUs (AMD EPYC, Intel Xeon).", "relaxations with a learned potential, and not DFT (48 atoms): 13 s on one shared H100.", "relaxations with the learned potential PET-MAD, and not DFT (48 atoms): 83 s on 16 vCPUs (Intel Xeon).", "r²SCAN+rVV10 single point in our DFT code, 6 runs (108 atoms): 35 to 291 s each on 16 vCPUs (AMD EPYC, Intel Xeon, Intel Xeon 6975P-C).", "r²SCAN+rVV10 relaxation in our DFT code, 12 runs (108 atoms): 83 to 861 s each on 16 vCPUs (AMD EPYC, AMD EPYC 9755, Intel Xeon).", "HSE06 single point in our DFT code (108 atoms): 291 s on 16 vCPUs (AMD EPYC 9755).", "HSE06 relaxation in our DFT code, 7 runs (108 atoms): 14 to 35 s each on one H100.", "HSE06 relaxation in our DFT code, 6 runs (108 atoms): 287 to 2,765 s each on 16 vCPUs (AMD EPYC, AMD EPYC 9755, Intel Xeon).", "HSE06 search for a lower electronic state in our DFT code, 7 runs (108 atoms): 41 to 130 s each on one H100.", "r²SCAN+rVV10 search for a lower electronic state in our DFT code, 5 runs (108 atoms): 259 to 1,118 s each on 16 vCPUs (AMD EPYC, Intel Xeon).", "screened hybrid single point in our DFT code (108 atoms): 25 s on one H100.", "screened hybrid single point with a search for a lower electronic state in our DFT code, 5 runs (108 atoms): 48 to 148 s each on one H100.", "rev-vdW-DF2 single point in our DFT code (108 atoms): 64 s on 16 vCPUs (Intel Xeon).", "rev-vdW-DF2 relaxation with a search for a lower electronic state in our DFT code, 5 runs (108 atoms): 110 to 857 s each on 16 vCPUs (AMD EPYC, Intel Xeon).", "r²SCAN+rVV10 spin–orbit single point in our DFT code (108 atoms): 15 s on one H100.", "r²SCAN+rVV10 spin–orbit single point with a search for a lower electronic state in our DFT code, 4 runs (108 atoms): 21 to 64 s each on one H100."]}